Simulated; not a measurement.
{"formula": "SnNb2O6", "space_group": "C2/c", "property": "barrier to an ion's migration", "of": {"ion": "O", "charge": -2, "mechanism": "interstitial", "path": "the easiest"}, "method": {"name": "r²SCAN in a supercell, on paths from nudged elastic bands in the learned potential PET-MAD", "program": "The DFT code, with UPET 0.3.1 and ASE 3.30 for the paths", "known_error": "For insulators' own interstitials we have compared only four barriers with measurements, and plain r²SCAN was 0.2 to 0.4 eV too low for F in three fluorites, and 0.06 for Ag in AgBr."}, "notes": ["The values leave out spin–orbit coupling.", "The remaining notes are on the crystal's structure and ground state.", "The gap in r²SCAN is typically 20 to 30% too narrow, by our tests."], "values": {"barrier_eV": null}, "structure": {"cell": {"a": 17.168, "b": 4.892, "c": 5.586, "beta": 91.39}, "sites": [["Sn", "4e", 0, 0.2273, 0.25], ["Nb", "8f", 0.1699, 0.2407, 0.6749], ["O", "8f", 0.0729, 0.0804, 0.5929], ["O", "8f", 0.1435, 0.4602, 0.9269], ["O", "8f", 0.2191, 0.0609, 0.3508]], "relaxed_in": "r²SCAN", "starting_structure": "a measured one from the Crystallography Open Database"}, "ground_state": {"method": "r²SCAN", "program": "dft", "energy_above_hull_meV_per_atom": 0, "magnetic_order": "none"}, "notes_on_the_results": {"notes": ["No barrier is given, since with the charge of O as a simple ion, the interstitial's supercell has no gap left, so either that isn't its charge or the supercell is too small.", "The search ran in the learned potential PET-MAD, in a supercell of 108 atoms that repeats every 11.2 Å, with the crystal's lattice held. The interstitial is made by adding O²⁻, against a uniform background charge.", "As the potential relaxes it in this supercell, without DFT, the interstitial is at (0.01, 0.54, 0.20), with 2 Sn at 1.89 to 2.16 Å and 5 O at 2.53 to 2.87 Å.", "Energies are counted from the interstitial's lowest form, and the potential's values, in the same supercell, are in brackets. Those, and the lengths of the hops, come from structures that the potential relaxed and DFT didn't. The hop calculated in r²SCAN is one of 2.28 Å, with its saddle at 0.01 eV (0.98).", "The potential's own energies, on structures that it relaxed and DFT didn't, give 0.98 eV in this supercell. Taken as they stand, DFT's give a path along c at 0.01 eV. That figure fails a check, so it may be far off, and doesn't count as a value. As the potential relaxes it, the interstitial has equivalent places 0.6 Å apart, which the search counts as one. No saddle was sought for the step between them, so if the path needs that step, the barrier may be higher.", "In the supercell the potential has 0.98 eV for the saddle that limits its own easiest path, and on the same structures, with no atom moved, a second potential, PET-OMat, has 0.89 eV."]}, "run_times": {"this_property": ["The learned potential PET-MAD, relaxations and nudged elastic bands for an interstitial's hops (109 atoms, at least 4 paths, minima and saddles relaxed again with 325 atoms): 55 min on 16 vCPUs (AMD EPYC).", "The learned potential PET-MAD, finite-difference Hessian to precondition DFT's steps, 2 runs (109 atoms): 1.8 to 1.9 min each on 4 vCPUs (Intel Xeon).", "r²SCAN single point, 11 runs (109 atoms, 1 k-point, charged cell): 88 s to 2.9 min each on 4 vCPUs (AMD EPYC), summing to 21 min.", "Together these used 16 vCPU-hours."]}}